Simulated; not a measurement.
{"subject": "a clean grain boundary", "material": "Al2O3 (corundum)", "boundary": "Σ3 (10-10) twin boundary", "method": "Plane-wave PAW DFT in our DFT code, at 0 K, without vibrations or spin–orbit coupling. The cell is a periodic bicrystal of 220 atoms, with two equivalent boundaries about 15 Å apart. r²SCAN relaxed its atoms (to 0.01 eV/Å, from a shaken start in place of the program's test for saddles) and its third vector, with the other two held at r²SCAN's bulk lattice. The boundary's energy is the bicrystal's excess over the perfect crystal, on the same k-points in the plane. The work of separation is the energy to part one boundary into two faces in 2 times its repeat, so it has no plastic work and no larger reconstruction. The faces are as the cut leaves them, and may keep part of the boundary. They may also be rough, or rebuild within that repeat as they relax. r²SCAN relaxed the faces on a coarser mesh, and their energy is on one as fine as the bicrystal's. The values in HSE06 and PBEsol are single points on r²SCAN's structures, scaled evenly to each method's own bulk volume. The bicrystal's mesh has 8 k-points (4 in HSE06), a Gaussian smearing of 0.01 eV is extrapolated to none, and the smooth cutoff's middle is 540 eV in r²SCAN, 510 eV in HSE06 and 510 eV in PBEsol. The search for lower electronic states was on for these energies.", "search": "Potentials only proposed the structures. 728 trials, many with annealing, varied the grains' slide and the boundary's number of atoms, in repeats of up to 2 coincidence cells, at the crystal's own composition. Most ran on the learned potential NEP89, and the learned potential PET-MAD ranked the best. The first two searches, which were independent, ended on the same energy. r²SCAN relaxed 3 candidates, and this is the lowest that ended soundly, or the simplest within 0.003 J/m² plus 0.7% of it. The cut is the weakest that the potential found in 525 trials, in the boundary's own repeat and a larger one. It tried flat and wavy cuts, and others from annealing which side each atom goes to, on a fitted count of broken bonds.", "lab_check": "Too few measurements could be compared to pass or fail our energies of oxides' boundaries. The mean error of r²SCAN was 0.83 J/m² for 2 loosely measured polycrystals, MgO and Al₂O₃ (45% of their size). Two or three ordered boundaries stood for each.", "our_tests": "These are of samples from all our crystals. Of 62 boundaries searched again, about three times as long and from other seeds, 4 fell by 3 to 5% in energy and no other by over 1%. In 30, grains 1.7 times as thick changed the energy by 1.3% on average (at most 6.5%), and the excess volume by 0.03 Å (10% of its mean). Relaxing 13 again, with no symmetry and the program's own tolerances and test for saddles, left 12 within 0.5%, while one grain of the other transformed. On six, VASP's r²SCAN was within 3% of our DFT code's in the work of separation, and in the energy within 4%, or 0.003 J/m² for a twin of 0.02.", "doubts": ["Its work of separation is an upper bound, as a larger repeat or a further search may find a weaker cut.", "Some of these results are doubtful; see the notes after them."], "geometry": {"relation": "The upper grain is the lower one turned by 180° about the boundary's normal.", "disorientation_deg": 60, "lower_grain's_directions": {"x": "[-12-10]", "y": "[0001]"}, "r²SCAN_lattice_constants_A": [4.759, 4.759, 12.995], "space_group": "R-3c", "in_series": ["twins by 180° about the boundary's normal"]}, "boundary_energy_J_m2": {"r²SCAN": 0.285, "HSE06": 0.28, "PBEsol": 0.276}, "work_of_separation_J_m2": {"r²SCAN": 4.39, "HSE06": 4.12, "PBEsol": 4.26}, "agreement": "The methods agree on the sign of the boundary's energy, and span 3% of r²SCAN's value. The methods agree on the sign of the work of separation, and span 6% of r²SCAN's value.", "r²SCAN_plain_faces": {"about": "r²SCAN relaxed the perfect crystal's slab, 14 Å thick or more and in its smallest repeat, at the flat cut on this plane that the potential found weakest. Where the grains' planes differ, it's the mean of their two slabs. Those faces may be polar, and then lie far above the reconstructed ones that a real crystal would have. The work to those faces is the work of that cleaving less the boundary's energy.", "work_of_cleaving_the_perfect_crystal_J_m2": 4.83, "work_of_separation_to_those_faces_J_m2": 4.55}, "r²SCAN_form": {"about": "A bond joins unlike atoms within 2.46 Å, so any between like atoms go uncounted. An atom is disturbed if its nearest shells, of twelve or more atoms, lie, as a root mean square, over a tenth of the shortest bond from their places in either grain. A hole's radius is the distance from its middle to the nearest nucleus. Counts are for one boundary.", "excess_volume_A3_per_A2": 0.04, "repeat_in_coincidence_cells": 1, "repeat's_area_A2": 61.9, "the_boundary's_plane_is": "a mirror", "disturbed_atoms_per_nm2": 22.6, "net_bonds_missing_per_nm2": 0.0, "bonds_cut_in_separation_per_nm2": 27.5, "shortest_distances_A": {"bicrystal": {"Al–Al": 2.64, "Al–O": 1.77, "O–O": 2.49}, "bulk": {"Al–Al": 2.65, "Al–O": 1.86, "O–O": 2.53}}, "roomiest_hole's_radius_A": {"bicrystal": 1.93, "bulk": 1.93}}, "r²SCAN_sites": {"about": "The 7 most disturbed of the boundary's unlike sites, and then the bulk's.", "columns": ["element", "height_over_the_boundary_A", "in_each_repeat", "bonds", "shortest_bond_A", "mean_bond_A", "voronoi_volume_A3", "bader_charge_e"], "rows": [["Al", 0.0, 2, 6, 1.81, 1.93, 7.3, 2.6], ["O", 0.0, 2, 3, 1.77, 1.79, 10.1, -1.72], ["O", 0.0, 2, 4, 1.85, 1.92, 9.5, -1.73], ["Al", 0.0, 2, 6, 1.85, 1.91, 7.2, 2.59], ["Al", 1.43, 4, 6, 1.84, 1.92, 7.2, 2.59], ["O", 0.0, 2, 5, 1.85, 2.04, 9.3, -1.73], ["Al", 1.41, 4, 6, 1.77, 1.92, 7.2, 2.6], ["Al", "bulk", null, 6, 1.86, 1.91, 7.2, 2.6], ["O", "bulk", null, 4, 1.86, 1.91, 9.4, -1.73]]}, "band_edges_eV": {"about": "The bicrystal's levels are of its sampled k-points alone, which can miss their extremes by tenths of an eV, and a level within about 0.05 eV of an edge can't be told from it. The grains' edges are the perfect crystal's, aligned by the potentials at the atoms in their middles, and where the grains differ, the edge nearer to midgap is taken, and their offset alone narrows the cell's gap. A level beyond its edge, or a gap wider than the crystal's, comes from that sampling or the thin grains, and means only that no level was found in the gap there.", "r²SCAN": {"gap": 6.59, "the_perfect_crystal's_gap": 7.15, "highest_filled_level_over_the_valence_edge": 0.55, "lowest_empty_level_over_the_conduction_edge": -0.01}, "HSE06": {"gap": 7.66, "the_perfect_crystal's_gap": 8.16, "highest_filled_level_over_the_valence_edge": 0.49, "lowest_empty_level_over_the_conduction_edge": -0.01}, "PBEsol": {"gap": 5.49, "the_perfect_crystal's_gap": 6.04, "highest_filled_level_over_the_valence_edge": 0.54, "lowest_empty_level_over_the_conduction_edge": 0.0}}, "r²SCAN_other_forms": [{"repeat_in_coincidence_cells": 2, "boundary_energy_J_m2": 0.357, "excess_volume_A3_per_A2": 0.03}, {"repeat_in_coincidence_cells": 1, "boundary_energy_J_m2": 0.445, "excess_volume_A3_per_A2": 0.04}], "r²SCAN_structure": {"about": "The relaxed bicrystal, in Cartesian Å. One boundary lies at z = 15.16, and the other at about -1.", "cell": [[4.759, 0.0, 0.0], [0.0, 12.995, 0.0], [0.0, 4.332, 30.315]], "atoms": ["Al 2.36 0.25 0.03", "Al 2.40 6.75 0.03", "O 0.94 11.91 0.05", "O 3.82 5.41 0.05", "Al 2.36 4.07 0.05", "Al 2.40 10.57 0.05", "O 0.73 7.57 0.11", "O 4.03 1.08 0.11", "O 3.12 11.91 1.26", "O 1.64 5.41 1.26", "Al 4.75 2.40 1.39", "Al 0.01 8.90 1.39", "Al 0.01 12.76 1.39", "Al 4.75 6.26 1.39", "O 1.45 1.08 1.41", "O 3.31 7.58 1.41", "O 1.66 9.74 1.51", "O 3.10 3.24 1.51", "O 4.02 1.08 2.65", "O 0.74 7.58 2.65", "O 3.85 9.75 2.77", "O 0.91 3.25 2.77", "Al 2.38 4.57 2.77", "Al 2.38 11.07 2.77", "Al 2.39 8.42 2.78", "Al 2.37 1.92 2.78", "O 0.73 11.91 2.88", "O 4.03 5.41 2.88", "O 3.10 3.25 4.03", "O 1.66 9.75 4.03", "O 1.46 5.42 4.14", "O 3.30 11.91 4.14", "Al 4.76 13.24 4.14", "Al 0.00 6.74 4.14", "Al 0.00 10.59 4.14", "Al 4.75 4.09 4.14", "O 3.11 7.58 4.26", "O 1.65 1.08 4.26", "O 4.03 5.41 5.41", "O 0.73 11.91 5.41", "O 3.84 1.08 5.52", "O 0.92 7.58 5.52", "Al 2.38 12.75 5.52", "Al 2.38 6.26 5.52", "Al 2.38 8.91 5.52", "Al 2.38 2.41 5.52", "O 4.03 9.75 5.63", "O 0.73 3.25 5.63", "O 3.11 7.58 6.78", "O 1.65 1.08 6.78", "O 1.46 9.75 6.89", "O 3.30 3.25 6.89", "Al 0.00 11.07 6.89", "Al 4.76 1.92 6.89", "Al 0.00 8.42 6.89", "Al 4.76 4.57 6.89", "O 1.65 5.41 7.00", "O 3.11 11.91 7.00", "O 0.73 3.25 8.15", "O 4.03 9.75 8.15", "Al 2.38 4.09 8.26", "Al 2.38 10.59 8.26", "Al 2.38 13.24 8.27", "Al 2.38 6.74 8.27", "O 0.92 11.91 8.27", "O 3.84 5.41 8.27", "O 0.73 7.58 8.38", "O 4.03 14.08 8.38", "O 1.65 5.41 9.52", "O 3.11 11.91 9.52", "Al 4.75 2.41 9.64", "Al 0.00 8.91 9.64", "O 3.30 7.58 9.64", "O 1.46 14.08 9.64", "Al 0.00 12.75 9.64", "Al 4.76 6.26 9.64", "O 1.66 9.75 9.75", "O 3.10 3.25 9.75", "O 4.03 14.08 10.90", "O 0.73 7.58 10.90", "Al 2.37 4.57 11.01", "Al 2.39 11.07 11.01", "Al 2.38 8.42 11.01", "Al 2.38 1.92 11.01", "O 0.91 3.25 11.02", "O 3.85 9.74 11.02", "O 0.74 11.92 11.13", "O 4.02 5.42 11.13", "O 3.10 3.26 12.27", "O 1.66 9.76 12.27", "O 3.31 11.91 12.37", "O 1.45 5.41 12.37", "Al 4.75 13.24 12.39", "Al 0.01 6.74 12.39", "Al 0.01 10.59 12.40", "Al 4.75 4.10 12.40", "O 1.64 14.08 12.52", "O 3.12 7.58 12.52", "O 4.03 5.42 13.68", "O 0.73 11.92 13.68", "Al 2.40 8.93 13.73", "Al 2.36 2.43 13.73", "O 3.82 14.08 13.74", "O 0.94 7.59 13.74", "Al 2.40 12.75 13.75", "Al 2.36 6.25 13.75", "O 0.71 3.24 13.88", "O 4.05 9.74 13.88", "O 3.14 7.65 15.16", "O 1.62 14.15 15.16", "O 3.28 3.16 15.16", "O 1.48 9.66 15.16", "O 3.11 11.94 15.16", "O 1.65 5.44 15.16", "Al 4.69 14.90 15.16", "Al 0.07 8.40 15.16", "Al 0.06 4.57 15.16", "Al 4.70 11.07 15.16", "O 0.71 3.24 16.44", "O 4.05 9.74 16.44", "Al 2.36 6.25 16.56", "Al 2.40 12.75 16.56", "O 3.82 14.08 16.58", "O 0.94 7.59 16.58", "Al 2.40 8.93 16.58", "Al 2.36 2.43 16.58", "O 0.73 11.92 16.64", "O 4.03 5.42 16.64", "O 1.64 14.08 17.79", "O 3.12 7.58 17.79", "Al 0.01 10.59 17.92", "Al 4.75 4.10 17.92", "Al 4.75 13.24 17.92", "Al 0.01 6.74 17.92", "O 3.31 11.91 17.95", "O 1.45 5.41 17.95", "O 1.66 9.76 18.05", "O 3.10 3.26 18.05", "O 4.02 5.42 19.19", "O 0.74 11.92 19.19", "O 3.85 9.74 19.30", "O 0.91 3.25 19.30", "Al 2.38 8.42 19.30", "Al 2.38 14.92 19.30", "Al 2.39 11.07 19.31", "Al 2.37 4.57 19.31", "O 0.73 7.58 19.41", "O 4.03 14.08 19.41", "O 3.10 3.25 20.57", "O 1.66 9.75 20.57", "O 3.30 7.58 20.67", "O 1.46 14.08 20.67", "Al 4.76 6.26 20.67", "Al 0.00 12.75 20.67", "Al 0.00 8.91 20.67", "Al 4.75 15.40 20.67", "O 3.11 11.91 20.79", "O 1.65 5.41 20.79", "O 4.03 14.08 21.94", "O 0.73 7.58 21.94", "Al 2.38 13.24 22.05", "Al 2.38 6.74 22.05", "O 0.92 11.91 22.05", "O 3.83 5.41 22.05", "Al 2.38 4.09 22.05", "Al 2.38 10.59 22.05", "O 0.73 3.25 22.16", "O 4.03 9.75 22.16", "O 1.65 5.42 23.31", "O 3.11 11.91 23.31", "Al 4.75 8.42 23.42", "Al 0.00 14.92 23.42", "Al 0.00 11.07 23.43", "Al 4.76 4.57 23.43", "O 1.46 9.75 23.43", "O 3.30 16.25 23.43", "O 1.66 14.08 23.53", "O 3.10 7.58 23.53", "O 4.03 9.75 24.69", "O 0.73 16.24 24.69", "Al 2.37 6.26 24.79", "Al 2.39 12.75 24.79", "Al 2.38 8.91 24.80", "Al 2.38 15.40 24.80", "O 0.91 7.58 24.80", "O 3.85 14.08 24.80", "O 0.74 11.91 24.91", "O 4.02 5.41 24.91", "O 3.10 7.57 26.05", "O 1.66 14.07 26.05", "O 1.45 5.42 26.15", "O 3.31 11.91 26.15", "Al 0.01 4.09 26.18", "Al 4.75 10.59 26.18", "Al 4.75 6.73 26.18", "Al 0.01 13.23 26.18", "O 3.12 16.24 26.31", "O 1.64 9.74 26.31", "O 4.03 5.41 27.46", "O 0.73 11.90 27.46", "Al 2.36 8.40 27.52", "Al 2.40 14.90 27.52", "O 0.94 16.24 27.52", "O 3.82 9.74 27.52", "Al 2.40 11.08 27.53", "Al 2.36 4.58 27.53", "O 4.05 14.09 27.66", "O 0.71 7.59 27.66", "O 1.62 9.67 28.94", "O 3.14 16.17 28.94", "O 1.48 14.16 28.94", "O 3.28 7.67 28.94", "O 1.65 5.39 28.94", "O 3.11 11.89 28.94", "Al 0.07 15.42 28.94", "Al 4.69 8.93 28.94", "Al 4.70 12.76 28.94", "Al 0.06 6.26 28.94", "O 4.05 14.09 30.22", "O 0.71 7.59 30.22"]}, "notes_on_the_results": {"doubts": ["On average its cut runs about 2 Å to one side of the boundary's plane, so one face may keep most or all of the boundary."]}, "run_times": ["search for the boundary's low forms, on the learned potential NEP89 (in LAMMPS) and the learned potential PET-MAD, 2 runs: 896 to 1,347 s each on 16 vCPUs (AMD EPYC, Intel Xeon).", "r²SCAN relaxation of the bulk, in our DFT code (10 atoms): 10 s on 16 vCPUs (AMD EPYC).", "r²SCAN relaxation of one form of the boundary, with single points of it and of the perfect crystal, in our DFT code, 3 runs (220 to 440 atoms): 59 to 126 s each on 32 vCPUs (AMD EPYC).", "choice of the supercell (440 atoms): 1 s on 16 vCPUs (Intel Xeon).", "r²SCAN relaxation of the boundary's supercell, in our DFT code, 2 runs (440 atoms): 19 to 37 s each on 32 vCPUs (AMD EPYC).", "search for the weakest cut, on the learned potential PET-MAD (220 atoms): 253 s on 16 vCPUs (AMD EPYC).", "r²SCAN relaxation and single point of the cleaved cell, in our DFT code, 2 runs (220 atoms): 128 to 131 s each on 32 vCPUs (AMD EPYC).", "r²SCAN single points of the bicrystal and the perfect crystal, in our DFT code, 3 runs (220 to 440 atoms): 100 to 177 s each on 32 vCPUs (AMD EPYC).", "search for the weakest cut, by annealing on broken bonds and then on the learned potential PET-MAD (220 atoms): 399 s on 16 vCPUs (AMD EPYC).", "search for the weakest cut, on the learned potential PET-MAD (440 atoms): 561 s on 32 vCPUs (AMD EPYC).", "search for the weakest cut, by annealing on broken bonds and then on the learned potential PET-MAD (440 atoms): 1,479 s on 32 vCPUs (Intel Xeon).", "r²SCAN relaxation and single point of the cleaved cell, in our DFT code, 2 runs (110 to 440 atoms): 15 to 33 s each on one H100.", "HSE06 relaxation of the bulk, in our DFT code (10 atoms): 80 s on 16 vCPUs (AMD EPYC).", "HSE06 single points of the bicrystal and the perfect crystal, in our DFT code (220 atoms): 50 s on one H200.", "HSE06 single point of the cleaved cell, in our DFT code (440 atoms): 89 s on one H100.", "PBEsol relaxation of the bulk, in our DFT code (10 atoms): 12 s on 16 vCPUs (AMD EPYC).", "PBEsol single points of the bicrystal and the perfect crystal, in our DFT code (220 atoms): 91 s on 32 vCPUs (Intel Xeon).", "PBEsol single point of the cleaved cell, in our DFT code (440 atoms): 20 s on one H100.", "search for the perfect crystal's weakest flat cut, on the learned potential PET-MAD (110 atoms): 64 s on 8 vCPUs (AMD EPYC)."]}